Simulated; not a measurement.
{"formula": "Sc11Zn4Al9", "space_group": "Cmmm", "property": "magnetic ordering temperature, exchange couplings and magnons", "method": {"name": "r²SCAN linear response, with a classical Monte Carlo", "program": "The DFT code and UppASD 6.0.2"}, "notes": ["The spins are turned slightly, with all the electrons free to relax, and the energy is mapped on E = −Σ J e·e over pairs of unit vectors, so a positive J favours parallel spins.", "The response is on a k-mesh of 240 points, with 252 empty bands and a smearing of 0.1 eV.", "The model leaves out anisotropy, which can hold a collinear order against a small gain.", "The Curie–Weiss temperature is much rougher than an ordering temperature, and can have the wrong sign where couplings compete.", "A coupling's neighbours are the number of such pairs that an atom of its first site has, on average.", "An element's sites are numbered as they come in the structure."], "caution": "Some of these results are doubtful; see the notes after them.", "structure": {"cell": {"a": 13.462, "b": 20.356, "c": 3.291}, "sites": [["Sc", "2a", 0, 0, 0], ["Sc", "4g", 0.304, 0, 0], ["Sc", "4i", 0, 0.1609, 0], ["Sc", "4i", 0, 0.3712, 0], ["Sc", "8p", 0.2289, 0.178, 0], ["Zn", "8q", 0.1564, 0.3975, 0.5], ["Al", "2c", 0.5, 0, 0.5], ["Al", "8q", 0.1028, 0.2679, 0.5], ["Al", "8q", 0.1451, 0.0714, 0.5]], "relaxed_in": "r²SCAN", "starting_structure": "a calculated one from the Alexandria database"}, "values": {"curie_temperature_K": null, "mean_field_temperature_K": null, "curie_weiss_temperature_K": 14, "model_keeps_the_order": false, "magnon_bandwidth_meV": null, "mean_spins_with_what_they_induce_μB": {"Sc3": 0.12}, "chief_couplings": [{"pair": "Sc3–Sc3", "distance_Å": 3.29, "neighbours": 2, "J_meV": 0.74}, {"pair": "Sc3–Sc3", "distance_Å": 6.55, "neighbours": 1, "J_meV": 0.41}, {"pair": "Sc3–Sc3", "distance_Å": 6.58, "neighbours": 2, "J_meV": 0.27}, {"pair": "Sc3–Sc3", "distance_Å": 7.33, "neighbours": 2, "J_meV": 0.68}, {"pair": "Sc3–Sc3", "distance_Å": 7.65, "neighbours": 2, "J_meV": -0.2}, {"pair": "Sc3–Sc3", "distance_Å": 9.29, "neighbours": 2, "J_meV": 0.12}]}, "ground_state": {"method": "r²SCAN", "program": "dft", "energy_above_hull_meV_per_atom": 21, "magnetic_order": "ferromagnetic", "kind_of_order_is_decided_in_this_method": false}, "notes_on_the_results": {"notes": ["No d or f shell in it has a moment of over 0.25 μB, so the model takes the atoms with the largest moments for its spins. Such moments needn't act as rigid spins, so its temperatures may be far off.", "In this calculation it is a metal.", "All of one atom's couplings add up to: Sc3 +3.53 meV. The model fades them out between 7 and 14 Å, and each sum is of the faded ones, though the chief couplings are given whole.", "Cooled in UppASD, the model ends in another collinear order, 0.45 meV per spin below this order. That gain is 20.3% of the cooled state's energy. In that state the Sc3–Sc3 pairs at 7.65 Å that are parallel in this order have a mean cosine of −1.00, and the Sc3–Sc3 pairs at 8.33 Å that are parallel in this order have a mean cosine of −1.00.", "In a classical Monte Carlo (UppASD) the cooled state orders at 11 K, against 17 K in mean field. Since that state isn't the collinear order that was calculated, neither of its temperatures is given as a value. Couplings from small turns may not hold so far from the calculated order, so they suggest only that turning some spins would lower it. Moments this small change their size as they turn, which the model leaves out, so the temperatures may be wrong by a factor of two or more.", "The remaining notes are on the crystal's structure and ground state.", "The magnetic order is undecided, since the lowest states are too close to rank with confidence. DFT often gives a metal weak moments that the real one lacks, so this one's may not be real."]}, "run_times": {"this_property": ["r²SCAN single point (24 atoms, 40 k-points, spin-polarised, light settings): 11 s on 16 vCPUs (AMD EPYC).", "r²SCAN single point with exchange couplings (24 atoms, 240 k-points, spin-polarised): 27 min on 16 vCPUs (AMD EPYC).", "UppASD, classical Heisenberg Monte Carlo temperature scan with the model's ground state (2 spins and 56 couplings per cell, supercells of some thousands of spins): 28 s on 16 vCPUs (Intel Xeon).", "Together these used 7.4 vCPU-hours."]}}